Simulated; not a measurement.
{"material": "amorphous SiO₂/largely crystalline HfO₂ with an oxide layer of 50% Dy and 50% Ga", "family": "dipole layers between amorphous silica and largely crystalline hafnia", "design": {"dopant": "Ga", "codopant": "Dy", "share": 50}, "added_cations_1e14_per_cm2": {"Dy": 3.63, "Ga": 3.63}, "method": "Learned potentials made this structure. NEP89 quenched the two films, and PET-MAD relaxed them, and then, with every mass set to 25 u, melted the middle of the stack at 5000 K, held it at 3200 K for 4.5 ps, cooled it to 1400 K in 9 ps and then to 100 K, and relaxed it. r²SCAN in our DFT code at 500 eV (PAW, Γ point, dipole correction) then relaxed it for up to 12 steps, towards 0.12 eV/Å. Atoms tagged 0 stayed where the potentials put them, and those tagged 2 moved as one body. The undoped stacks' and crystalline oxides' values were calculated beforehand in our DFT code, with the same PAW files. A threshold shift is the vacuum step of a blank, which is the same stack with a layer of HfO₂, less this stack's. The learned potential is poor for open 4f shells, so it melted Y in place of Dy, and only the DFT relaxation tells the two apart. There Dy is trivalent, with its 4f electrons held in the core, so their levels are left out of the gap.", "check_against_measurements": "This method missed its check: for six elements, differences between mean shifts were 0.32 V off, where 0.25 was allowed and predicting no change gives 0.44. That supports a large change's direction, and not its size. The other quantities are unchecked. Measured with Dy alone, in other stacks: about −0.25 V from a 1 nm cap, of which an unknown share reached the interface (Van Elshocht et al., Journal of Vacuum Science and Technology B 27, 209, 2009). No measured shift was compared for Ga.", "limits": "There is no silicon channel, gate metal or fixed charge, and the layer was put at the interface by hand. The potentials have no explicit long-range electrostatics. PET-MAD's energies favour large dipoles more than r²SCAN's do, so it probably exaggerates differences between layers. The slab's free faces can set its gap. The melt's height is fixed by an assumed volume for each oxide, which the added thickness mostly repeats.", "note": "This is one small glass. Its step scatters from glass to glass by 0.6 to 1.2 V, depending on the layer, so only the mean of many is a prediction. A state's shares are as our DFT code divides it among the atoms, and another division would give other shares.", "caution": "Some of these results are doubtful; see the notes after them.", "zero_of_the_shifts": "The blank only adds HfO₂ to HfO₂, which should shift nothing, yet its vacuum step lies 0.26 ± 0.05 V from that of the stack with no layer, for an unknown cause. So the zero of these shifts is unsure by about that much, and those from the blank were mostly more negative than the measured ones. This layer's mean shift is negative from the blank and positive from the stack with no layer, so the calculation doesn't show which way it moves a threshold.", "threshold_shift_of_all_cells_V": {"mean": -0.204, "standard_error": 0.069, "cells": 127, "mean_from_the_stack_with_no_layer": 0.061}, "r2SCAN": {"vacuum_step_hafnia_less_silica_eV": -2.208, "slab_gap_eV": 3.926, "highest_filled_state_shares": {"O": 0.96, "Si": 0.02, "Hf": 0.0, "Dy": 0.01, "Ga": 0.0}, "lowest_empty_state_shares": {"O": 0.45, "Si": 0.0, "Hf": 0.52, "Dy": 0.01, "Ga": 0.02}, "threshold_shift_V": 0.568, "largest_force_left_eV_per_angstrom": 0.601, "dopants": {"Dy": {"effective_coordination_number": 5.72, "oxygen_bond_angstrom": 2.29, "share_of_its_oxygens_on_Si": 0.25, "share_of_its_oxygens_on_Hf": 0.75}, "Ga": {"effective_coordination_number": 3.68, "oxygen_bond_angstrom": 1.818, "share_of_its_oxygens_on_Si": 0.57, "share_of_its_oxygens_on_Hf": 0.36}}, "Si_O_Si_bridges": 41, "oxygens_on_one_Si": 14, "O_O_bonds": 0}, "HSE06_on_that_structure": {"vacuum_step_hafnia_less_silica_eV": -2.357, "slab_gap_eV": 5.017}, "structure_from_the_learned_potentials": {"cell_angstrom": [10.5, 10.5, 29.0], "elements": "O O Si O Si O Si O O O O Si O Si O O Si O O O O O O Si O O O O Si O O O Si Si Si O O Si O O Si O Si O O Si Si O O Si O Si Si O Si Si O O O O O O O O O O O Si O O Si Si O O Hf Hf O O O Hf Hf O O O O Hf Hf O Hf O Hf Hf O O O O O O O Hf Hf O O O O O O O O O Hf Hf O O O Hf Hf O O Hf O Hf O O O O Hf O Hf Hf O Hf Hf O O O O O Hf O Hf O O O Dy O O Ga Ga Dy O Ga O O O O Ga Dy Dy O O O O O", "tags": "00001100111011010101000000110000100001011011001110101111010001100100101011122122111212212221211121221111211112211212122221222111222112221212122111111111111111111111", "positions_angstrom": [[2.664, 7.051, 7.521], [5.564, 3.476, 7.993], [6.219, 0.589, 7.023], [2.446, 10.055, 8.933], [5.552, 2.944, 11.451], [6.532, 10.154, 10.161], [6.163, 3.412, 6.492], [1.375, 8.033, 5.488], [8.486, 9.247, 11.565], [6.702, 6.466, 10.156], [10.293, 6.945, 12.247], [8.824, 4.387, 7.31], [4.85, 6.013, 12.252], [7.544, 3.992, 15.67], [7.292, 1.156, 8.135], [9.629, 3.88, 11.903], [5.41, 6.345, 5.999], [4.172, 7.075, 9.897], [6.736, 7.254, 5.689], [0.219, 10.089, 10.277], [0.376, 8.959, 7.74], [8.032, 5.595, 7.99], [9.531, 3.603, 8.55], [0.558, 3.048, 8.572], [3.46, 4.846, 8.571], [6.916, 9.828, 6.288], [7.991, 4.674, 17.071], [6.437, 2.209, 10.361], [0.179, 8.973, 6.142], [4.008, 6.889, 5.305], [3.392, 2.081, 8.593], [5.607, 4.732, 5.675], [0.638, 3.978, 11.294], [7.649, 8.38, 6.48], [3.836, 6.4, 8.448], [9.908, 4.815, 6.17], [5.872, 1.86, 6.026], [9.52, 10.485, 11.266], [5.21, 6.528, 7.597], [1.231, 7.829, 9.993], [0.506, 0.176, 13.892], [7.77, 8.082, 8.091], [5.367, 6.941, 11.022], [9.266, 6.912, 9.874], [9.162, 8.438, 5.842], [3.307, 0.58, 7.97], [7.89, 6.785, 9.067], [9.992, 0.626, 12.684], [0.828, 5.361, 10.483], [0.934, 4.253, 6.064], [4.618, 2.106, 12.514], [4.21, 3.451, 8.856], [7.283, 1.02, 9.732], [8.2, 2.524, 15.21], [1.064, 9.236, 9.197], [6.866, 9.56, 11.647], [0.987, 2.714, 5.442], [4.507, 3.69, 10.467], [1.383, 4.032, 7.594], [1.86, 5.415, 5.431], [4.829, 0.07, 7.719], [0.95, 2.871, 10.123], [8.734, 1.122, 10.414], [2.594, 0.757, 6.515], [7.766, 3.491, 6.511], [10.342, 0.474, 15.402], [0.278, 0.039, 5.635], [2.464, 6.873, 5.901], [5.866, 8.294, 11.789], [0.528, 1.597, 7.824], [0.156, 6.816, 10.686], [1.073, 1.298, 6.294], [7.968, 5.019, 14.476], [0.479, 3.583, 15.949], [9.092, 5.244, 19.586], [2.506, 8.745, 23.275], [1.035, 8.748, 21.881], [2.53, 4.926, 17.224], [9.006, 8.756, 21.674], [2.508, 1.743, 23.274], [9.088, 8.44, 19.557], [9.838, 10.434, 19.787], [7.803, 3.716, 19.736], [1.36, 10.496, 23.695], [4.027, 1.888, 15.174], [2.507, 5.241, 23.272], [10.423, 3.494, 22.159], [4.949, 4.791, 17.914], [7.76, 5.246, 23.259], [3.805, 6.993, 23.644], [5.17, 6.995, 22.169], [6.341, 3.285, 18.43], [3.804, 10.494, 23.65], [10.324, 3.499, 19.914], [2.583, 10.472, 18.936], [5.513, 10.096, 15.408], [9.006, 1.745, 21.677], [1.786, 1.155, 13.818], [1.038, 5.243, 21.876], [5.168, 10.495, 22.171], [3.659, 5.428, 19.342], [9.901, 8.466, 17.743], [4.835, 0.049, 20.103], [2.735, 7.153, 18.737], [3.752, 8.749, 21.689], [10.167, 1.886, 17.814], [10.255, 7.013, 20.135], [5.091, 3.316, 20.056], [8.044, 6.867, 18.836], [6.282, 8.746, 21.875], [5.171, 3.494, 22.168], [2.959, 2.671, 13.506], [10.348, 5.407, 18.019], [6.284, 1.743, 21.882], [7.585, 7.66, 16.07], [10.425, 6.995, 22.157], [3.9, 8.766, 19.508], [9.057, 6.998, 23.627], [6.614, 10.493, 23.693], [7.759, 8.746, 23.26], [9.01, 5.247, 21.674], [5.759, 8.277, 16.091], [1.36, 3.495, 23.695], [9.055, 10.498, 23.637], [3.756, 1.742, 21.688], [2.541, 3.636, 19.516], [3.596, 1.787, 19.53], [2.428, 2.168, 17.347], [7.762, 1.744, 23.265], [10.422, 10.498, 22.162], [3.804, 3.49, 23.644], [9.112, 6.688, 16.789], [8.986, 1.868, 19.507], [6.284, 5.246, 21.874], [6.615, 3.498, 23.69], [1.362, 6.992, 23.69], [4.883, 6.997, 20.081], [9.055, 3.497, 23.63], [1.032, 3.651, 17.923], [3.756, 5.241, 21.688], [3.918, 3.566, 16.483], [1.038, 1.746, 21.88], [6.616, 6.997, 23.688], [7.444, 1.574, 18.398], [6.098, 1.427, 14.33], [0.048, 6.938, 15.485], [3.664, 4.322, 14.558], [9.896, 2.187, 15.869], [0.637, 7.397, 13.748], [2.227, 7.072, 16.387], [6.593, 3.593, 12.536], [3.922, 6.05, 13.814], [4.507, 6.956, 15.381], [4.8, 1.987, 17.876], [4.873, 8.884, 17.751], [2.184, 9.27, 16.489], [8.228, 4.274, 12.847], [0.672, 10.297, 17.611], [3.753, 0.255, 16.662], [2.274, 6.714, 14.134], [0.893, 9.166, 13.742], [6.67, 0.127, 12.817], [6.034, 3.438, 15.962], [1.741, 3.771, 12.438]]}, "structure_after_r2SCAN": {"cell_angstrom": [10.5, 10.5, 29.0], "elements": "O O Si O Si O Si O O O O Si O Si O O Si O O O O O O Si O O O O Si O O O Si Si Si O O Si O O Si O Si O O Si Si O O Si O Si Si O Si Si O O O O O O O O O O O Si O O Si Si O O Hf Hf O O O Hf Hf O O O O Hf Hf O Hf O Hf Hf O O O O O O O Hf Hf O O O O O O O O O Hf Hf O O O Hf Hf O O Hf O Hf O O O O Hf O Hf Hf O Hf Hf O O O O O Hf O Hf O O O Dy O O Ga Ga Dy O Ga O O O O Ga Dy Dy O O O O O", "tags": "00001100111011010101000000110000100001011011001110101111010001100100101011122122111212212221211121221111211112211212122221222111222112221212122111111111111111111111", "positions_angstrom": [[2.664, 7.051, 7.521], [5.564, 3.476, 7.993], [6.219, 0.589, 7.023], [2.446, 10.055, 8.933], [5.528, 2.937, 11.42], [6.545, 10.03, 10.042], [6.163, 3.412, 6.492], [1.375, 8.033, 5.488], [8.48, 9.138, 11.487], [6.8, 6.496, 10.134], [10.445, 6.845, 12.171], [8.824, 4.387, 7.31], [5.122, 5.87, 12.147], [7.953, 4.013, 15.449], [7.292, 1.156, 8.135], [9.777, 3.851, 11.842], [5.41, 6.345, 5.999], [4.214, 7.054, 9.899], [6.736, 7.254, 5.689], [0.191, 10.051, 10.241], [0.376, 8.959, 7.74], [8.032, 5.595, 7.99], [9.531, 3.603, 8.55], [0.558, 3.048, 8.572], [3.46, 4.846, 8.571], [6.916, 9.828, 6.288], [8.312, 4.704, 16.868], [6.295, 2.072, 10.334], [0.179, 8.973, 6.142], [4.008, 6.889, 5.305], [3.392, 2.081, 8.593], [5.607, 4.732, 5.675], [0.773, 3.99, 11.229], [7.649, 8.38, 6.48], [3.836, 6.4, 8.448], [9.908, 4.815, 6.17], [5.872, 1.86, 6.026], [9.489, 10.408, 11.232], [5.21, 6.528, 7.597], [1.318, 7.828, 9.958], [0.699, 0.078, 13.703], [7.77, 8.082, 8.091], [5.453, 6.913, 10.96], [9.361, 6.899, 9.809], [9.162, 8.438, 5.842], [3.307, 0.58, 7.97], [7.964, 6.796, 9.04], [9.986, 0.472, 12.673], [0.922, 5.329, 10.336], [0.934, 4.253, 6.064], [4.589, 2.207, 12.541], [4.21, 3.451, 8.856], [7.242, 0.954, 9.718], [8.834, 2.705, 14.98], [1.079, 9.231, 9.178], [6.871, 9.492, 11.545], [0.987, 2.714, 5.442], [4.531, 3.736, 10.446], [1.383, 4.032, 7.594], [1.86, 5.415, 5.431], [4.829, 0.07, 7.719], [1.026, 2.842, 10.098], [8.671, 1.077, 10.451], [2.594, 0.757, 6.515], [7.766, 3.491, 6.511], [10.74, 0.437, 15.274], [0.278, 0.039, 5.635], [2.464, 6.873, 5.901], [5.846, 8.267, 11.784], [0.528, 1.597, 7.824], [0.258, 6.777, 10.593], [1.073, 1.298, 6.294], [8.138, 5.114, 14.258], [1.537, 3.247, 15.54], [9.623, 5.221, 19.312], [3.076, 8.736, 23.009], [1.606, 8.739, 21.615], [3.03, 4.923, 17.1], [9.577, 8.747, 21.408], [3.078, 1.734, 23.008], [9.619, 8.423, 19.31], [10.388, 10.441, 19.5], [8.345, 3.696, 19.483], [1.931, 10.487, 23.43], [4.199, 1.867, 15.111], [3.077, 5.232, 23.006], [10.994, 3.485, 21.893], [5.478, 4.769, 17.667], [8.331, 5.237, 22.993], [4.375, 6.984, 23.379], [5.74, 6.986, 21.903], [6.869, 3.259, 18.178], [4.374, 10.485, 23.384], [10.879, 3.492, 19.685], [3.114, 10.341, 18.77], [5.848, 10.126, 15.173], [9.577, 1.736, 21.411], [1.908, 1.109, 13.426], [1.609, 5.234, 21.61], [5.738, 10.486, 21.906], [4.217, 5.43, 19.109], [10.397, 8.454, 17.489], [5.407, 0.047, 19.837], [3.269, 7.152, 18.525], [4.323, 8.74, 21.423], [10.621, 2.021, 17.522], [10.802, 6.986, 19.852], [5.624, 3.312, 19.805], [8.562, 6.868, 18.623], [6.852, 8.737, 21.61], [5.741, 3.485, 21.903], [2.909, 2.772, 13.617], [10.762, 5.256, 17.668], [6.855, 1.734, 21.616], [8.005, 7.711, 15.835], [10.996, 6.986, 21.892], [4.436, 8.745, 19.268], [9.628, 6.989, 23.361], [7.184, 10.484, 23.428], [8.33, 8.737, 22.995], [9.58, 5.238, 21.408], [6.17, 8.308, 15.794], [1.93, 3.486, 23.43], [9.626, 10.489, 23.371], [4.327, 1.733, 21.422], [3.057, 3.673, 19.349], [4.121, 1.75, 19.291], [2.891, 2.0, 17.478], [8.332, 1.735, 22.999], [10.992, 10.489, 21.896], [4.375, 3.482, 23.379], [9.493, 6.724, 16.572], [9.5, 1.869, 19.248], [6.855, 5.237, 21.609], [7.185, 3.49, 23.424], [1.933, 6.983, 23.424], [5.458, 6.968, 19.825], [9.625, 3.488, 23.364], [1.614, 3.606, 17.804], [4.326, 5.232, 21.422], [4.385, 3.561, 16.317], [1.608, 1.737, 21.614], [7.186, 6.988, 23.422], [7.951, 1.536, 18.179], [6.201, 1.521, 14.066], [0.446, 6.843, 15.303], [4.058, 4.36, 14.494], [10.506, 2.242, 15.58], [0.96, 7.315, 13.557], [2.602, 7.064, 16.194], [6.727, 3.463, 12.445], [4.266, 6.042, 13.708], [4.836, 6.985, 15.247], [5.315, 1.976, 17.643], [5.414, 8.874, 17.513], [2.624, 9.247, 16.292], [8.318, 4.288, 12.655], [1.143, 10.326, 17.389], [4.213, 0.192, 16.545], [2.62, 6.716, 13.948], [1.135, 9.086, 13.552], [6.711, 0.152, 12.614], [6.484, 3.325, 15.694], [1.872, 3.894, 12.392]]}, "notes_on_the_results": {"known_limit": "Where our DFT code holds a lanthanide's 4f shell in the core, it uses pslibrary's PAW files with an added f projector. That projector was set by agreement with VASP, so a repeat in VASP isn't wholly independent. "}, "run_times": ["melt and quench of 2 cells with the learned potential PET-MAD, 64 runs (164 atoms): 2,379 to 7,115 s each on 4 vCPUs (AMD EPYC, Intel Xeon).", "r²SCAN relaxation in our DFT code, 128 runs (164 atoms): 133 to 1,207 s each on 16 vCPUs (AMD EPYC, Intel Xeon).", "HSE06 single point in our DFT code, 4 runs (164 atoms): 446 to 975 s each on 16 vCPUs (AMD EPYC, Intel Xeon)."]}